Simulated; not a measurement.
{"formula": "Ba3GeS5", "space_group": "Pnma", "property": "relaxed structure and ground state", "method": {"name": "revPBE", "program": "dft", "in_general": "The crystal is relaxed with density functional theory in a plane-wave PAW code, using revPBE, a GGA functional, with spin. DFT starts from a learned potential's guess (PET-MAD or PET-OMat) where that lies near the starting structure, and from the starting structure too where the guess goes far. A few collinear magnetic orders are tried wherever a moment survives, and the relaxation keeps the starting symmetry unless such an order lowers it. All this is at 0 K, for perfectly ordered crystals, without zero-point energy, spin–orbit coupling, a Hubbard U or long-range dispersion forces."}, "structure": {"cell": {"a": 12.37, "b": 9.668, "c": 8.883}, "sites": [["Ba", "4c", 0.0144, 0.25, 0.1176], ["Ba", "8d", 0.1864, 0.019, 0.5773], ["Ge", "4c", 0.4027, 0.25, 0.8026], ["S", "4c", 0.2239, 0.25, 0.8491], ["S", "4c", 0.2664, 0.25, 0.3169], ["S", "4c", 0.5003, 0.25, 0.0131], ["S", "8d", 0.0562, 0.5617, 0.1726]], "relaxed_in": "revPBE", "starting_structure": "a measured one from the Crystallography Open Database", "before_relaxation": {"space_group": "Pnma", "cell": {"a": 12.053, "b": 9.55, "c": 8.598}, "sites": [["Ba", "4c", 0.0215, 0.25, 0.1114], ["Ba", "8d", 0.1808, 0.0182, 0.5771], ["Ge", "4c", 0.4008, 0.25, 0.805], ["S", "4c", 0.2196, 0.25, 0.851], ["S", "4c", 0.2664, 0.25, 0.3186], ["S", "4c", 0.4972, 0.25, 0.0214], ["S", "8d", 0.0571, 0.5592, 0.1806]]}}, "values": {"volume_Å3_per_atom": 29.51, "density_g_per_cm3": 4.03, "formation_energy_eV_per_atom": -1.559, "band_gap_eV": 2.13, "least_direct_gap_eV": 2.21, "magnetic_order": "none"}, "measured": ["Measured at an unlisted temperature: a = 12.053 Å, b = 9.550 Å and c = 8.598 Å (Pan et al., Journal of Solid State Chemistry, 2014; COD 1562237). The relaxed volume is 7.3% larger. In the measured cell, the relaxed fractional coordinates put every atom within 0.11 Å of its measured place."], "notes_on_the_results": {"notes": ["Relaxed Ba₃GeS₅: space group Pnma, 36 atoms in the primitive cell, 29.51 Å³ per atom, 4.03 g/cm³", "Neighbours: Ba1 has 8 S at 3.10 to 3.58 Å [distorted BaS₈ triangular dodecahedron]. Ba2 has 9 S at 3.31 to 4.02 Å and 2 Ge at 3.73 and 4.02 Å. Ge has 4 S (2 at 2.22, 1 at 2.23 and 1 at 2.25 Å) [GeS₄ tetrahedron]. S1 and S3 have 1 Ge at 2.23 to 2.25 Å and 5 Ba at 3.29 to 3.52 Å. S2 has 6 Ba at 3.12 to 3.58 Å. S4 has 1 Ge at 2.22 Å and 5 Ba (3 at 3.10 to 3.32 and 2 at 3.76 to 4.02 Å).", "Formation energy: −1.559 eV per atom, from bcc Ba (space group Im-3m), Ge (space group Fd-3m) and orthorhombic S₈ (space group Fddd).", "Magnetism: no moments survive from a start with parallel spins.", "Band gap (revPBE): 2.13 eV, indirect, from Γ to a point near k = (0, 0, 0.48). The least direct gap is 2.21 eV, at a point near k = (0, 0, 0.4). Here k is in the reciprocal axes of the conventional cell."]}, "run_times": {"this_calculation": ["The learned potential PET-MAD, first guess at the structure, which DFT may not use (36 atoms): 13 s on 4 vCPUs (AMD EPYC).", "revPBE single point, 2 runs (36 atoms): 30 s (36 k-points) and 38 s (12 k-points, spin-polarised) on 4 vCPUs (AMD EPYC).", "revPBE relaxation (36 atoms, 12 k-points, 7 steps): 17 s on 16 vCPUs (AMD EPYC).", "revPBE single point with band energies, 3 runs (36 atoms, 12 k-points): from 10 s (bands at 7 k-points) to 25 s (bands at 48 k-points) on 16 vCPUs (AMD EPYC), summing to 52 s.", "Together these used 24 vCPU-minutes."]}}